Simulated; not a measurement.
{"formula": "Hf3TiV8", "space_group": "Cm", "property": "orbital make-up of the electronic states", "method": {"name": "r²SCAN, with Löwdin's projections of the states", "program": "our DFT code", "known_error": "In our tests on 61 crystals, our DFT code and VASP agreed within 0.05 eV on a centre and 1 point on a share nine times in ten, but another choice of orbitals often changes a share by 10 to 60% of itself, and typically moves a centre by 0.1 eV, or by 0.3 for an early metal's d and 0.7 for a metal's p."}, "notes": ["Our DFT code projects the states on free atoms' orbitals, made orthogonal by Löwdin's method, and our own script averages over energy, so counts and shares are approximate.", "A shell's centre is the mean energy of the middle 80% of its filled states, over all its element's atoms, and its marks are the means around their 10% and 90% points. Its count includes its share of the bonds, so a formally empty shell has one too.", "Energies are from the Fermi level, and states are counted down to −17 eV. A shell may have gaps between its marks, so its centre is a mean and needn't be a level. Weight in a distant band can pull a mark far out, and the centre too.", "Densities of states are of both spins, and are converged to about 5%, except beside narrow peaks and in dips. Those at the Fermi level are averaged over about 0.1 eV, so beside a steep edge they take in its tail.", "The rest of the states lies in shells that aren't named, such as most elements' outer s, or in no orbital, as between the atoms. Most metals' empty p shells aren't projected on, so their neighbours' counts and shares take in part of that weight.", "These states are calculated without spin–orbit coupling, which would split Hf 5d.", "The remaining notes are on the crystal's structure and ground state.", "r²SCAN can give a metal moments that are too large, or that the real one lacks, and can choose the wrong order."], "caution": "The crystal's structure or ground state is in some doubt; see the notes after the results.", "values": {"filled_shells": {"Hf 5d": {"electrons_per_atom": 3.1, "centre_eV": -1.33, "lower_mark_eV": -3.1, "upper_mark_eV": -0.2}, "Ti 3d": {"electrons_per_atom": 2.8, "centre_eV": -1.0, "lower_mark_eV": -2.7, "upper_mark_eV": -0.2}, "V 3d": {"electrons_per_atom": 4.0, "centre_eV": -1.2, "lower_mark_eV": -2.7, "upper_mark_eV": -0.3}}, "states_at_the_fermi_level_per_eV_per_atom": 1.43, "mean_states_per_eV_per_atom_in_ranges_from_the_fermi_level": {"−1.5 to 0 eV": 1.79, "−0.3 to 0 eV": 1.73, "0 to 0.3 eV": 1.21, "0 to 1.5 eV": 0.86}, "shares_at_the_fermi_level_percent": {"V 3d": 55, "Hf 5d": 24, "Ti 3d": 8, "the rest": 13}, "states_at_the_fermi_level_per_eV_per_atom_of_its_element": {"Hf 5d": 1.39, "Ti 3d": 1.37, "V 3d": 1.17}}, "structure": {"cell": {"a": 8.932, "b": 5.234, "c": 8.841, "beta": 109.11}, "sites": [["Hf", "2a", 0, 0, 0], ["Hf", "2a", 0.1116, 0, 0.3783], ["Hf", "2a", 0.4862, 0, 0.5104], ["Ti", "2a", 0.6219, 0, 0.8808], ["V", "2a", 0.0488, 0, 0.6833], ["V", "2a", 0.326, 0, 0.9381], ["V", "2a", 0.5545, 0, 0.1788], ["V", "2a", 0.7957, 0, 0.4434], ["V", "4b", 0.2939, 0.2635, 0.7026], ["V", "4b", 0.3044, 0.2476, 0.189]], "relaxed_in": "r²SCAN", "starting_structure": "a calculated one from the Materials Project"}, "ground_state": {"method": "r²SCAN", "program": "our DFT code", "energy_above_hull_meV_per_atom": 56, "magnetic_order": "ferrimagnetic", "kind_of_order_is_decided_in_this_method": false}, "notes_on_the_results": {"notes": ["Within 1.5 eV of the Fermi level the density of states, per eV and atom and averaged over about 0.1 eV, is highest (2.09) at −0.45 eV. It stays above half of that from −1.43 to +0.28 eV. Within 1.5 eV of the Fermi level it is lowest (0.45) at +0.80 eV.", "The remaining notes are on the crystal's structure and ground state.", "The crystal's relaxation began in space group R3m with 12 atoms in the primitive cell, and didn't keep that symmetry.", "The magnetic order is undecided, since the lowest states are too close to rank with confidence."]}, "run_times": {"this_property": ["Our DFT code, r²SCAN single point with density of states (12 atoms, 320 k-points, 1,800-point k-mesh for the density of states, spin-polarised): 5.2 min on 16 vCPUs (AMD EPYC)."]}}